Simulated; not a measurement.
{"formula": "Co", "space_group": "Im-3m", "property": "relaxed structure and formation energy", "method": {"name": "r²SCAN", "program": "dft", "known_error": "On elements in our tests, it missed measured volumes by 1.5% on average. Its competing phases and elements may have used any of our builds. Put on one zero, their energies agreed within 0.13 meV per atom in nine of ten, but about one magnetic run in fifty ended in another state."}, "notes": ["A learned potential took the relaxation's first steps, and DFT finished it. No distortion of lower symmetry was looked for, except any that an order of spins or orbitals brings, so the crystal may be unstable against one.", "The hull is built from a list of measured and predicted phases of these elements, in the same method. Most of those were relaxed by a learned potential and then loosely by DFT, which in a few left the potential's cell as it was.", "In our tests the cohesive energies of 22 transition metals missed by 0.4 eV per atom on average, and a compound carries its elements' errors in proportion.", "The states at the Fermi level are averaged over about 0.1 eV.", "The relaxed crystal is itself among the listed phases, one from the Materials Project.", "r²SCAN can give a metal moments that are too large, or that the real one lacks, and can choose the wrong order."], "structure": {"cell": {"a": 2.799}, "sites": [["Co", "2a", 0, 0, 0]], "relaxed_in": "r²SCAN", "before_relaxation": {"source": "a calculated one from the Open Quantum Materials Database", "space_group": "I4/mmm", "cell": {"a": 2.865, "c": 2.635}, "sites": [["Co", "2a", 0, 0, 0]]}}, "values": {"formation_energy_eV_per_atom": -0.006, "energy_above_hull_meV_per_atom": 0, "cohesive_energy_eV_per_atom": 4.73, "band_gap_eV": 0.0, "states_at_fermi_level_per_eV_per_atom": 0.93, "unenhanced_sommerfeld_coefficient_mJ_per_K2_per_mol_of_atoms": 2.18, "density_g_per_cm3": 8.92, "volume_Å3_per_atom": 10.97, "magnetic_order": "ferromagnetic", "kind_of_order_is_decided_in_this_method": true, "net_moment_μB_per_formula_unit": 1.92, "dimensions_of_bonding": 3, "is_polar": false, "nearest_neighbours_Å": {"Co–Co": 2.42}, "neighbours": {"Co": "14 Co (8 at 2.42 and 6 at 2.80 Å)"}}, "measured": ["Measured on Co (P63/mmc): Sommerfeld coefficient 4.73 mJ/(K²·mol of atoms) (low-temperature specific heat).", "Measured on Co (P63/mmc): band gap 0 eV (a metal, no gap).", "Measured on Co (phase not stated): band gap 0 eV (a metal, no gap).", "Measured on Co (P63/mmc): cohesive energy 424 kJ/mol (enthalpy of sublimation).", "Measured on Co (P63/mmc): cohesive energy 4.44 eV per atom (sublimation energy).", "Measured on Co (P63/mmc): cohesive energy 428.4 kJ/mol.", "Measured on Co (α, hcp, P63/mmc): density 8.9 g/cm³ (293 K).", "Measured on Co (phase not stated): density 8.92 g/cm³ (wrought, probably hexagonal, highest observed).", "Measured on Co (hexagonal, P63/mmc): density 8.8 g/cm³ (293 K).", "Measured on Co (face-centered cubic, Fm-3m): formation enthalpy 0.11 kcal/mol (298 K, relative to hexagonal Co).", "Measured on Co (β, fcc, Fm-3m): formation enthalpy 0.11 kcal/mol (298 K, relative to hexagonal α-Co).", "Measured: saturation moment per atom 1.41 μB (bcc).", "Measured on Co (Fm-3m): volume 11.17 Å³/atom (diffraction).", "Measured on Co (Fm-3m): volume 11.13 Å³/atom (diffraction)."], "notes_on_the_results": {"notes": ["The crystal's relaxation began in space group I4/mmm with 1 atom in the primitive cell, and ended within 0.03 Å of the higher symmetry of space group Im-3m.", "The formation energy is relative to ferromagnetic fcc Co (lower in r²SCAN than its usual form).", "Another structure of this formula, a measured one (COD 9010968) in space group Fm-3m, lies 6 meV per atom above the crystal."]}, "run_times": {"relaxation_and_ground_state": ["The learned potential PET-OMat, first guess at the structure, which DFT may not use (1 atom): 6 s on 4 vCPUs (AMD EPYC).", "r²SCAN single point, 11 runs: from 4 s (1 atom, 768 k-points, spin-polarised) to 13 s (4 atoms, 1,296 k-points, spin-polarised, light settings) on 4 vCPUs (Intel Xeon), summing to 86 s.", "r²SCAN relaxation, 3 runs (1 atom, spin-polarised): from 14 s (21×21×21 k-mesh, 3 steps) to 46 s (27×27×27 k-mesh, 12 steps) on 4 vCPUs (Intel Xeon), summing to 78 s.", "r²SCAN relaxation, 5 runs (spin-polarised): from 12 s (2 atoms, 3,888 k-points, 3 steps) to 24 s (2 atoms, 9,216 k-points, 8 steps) on 16 vCPUs (Intel Xeon), summing to 94 s.", "r²SCAN single point with band energies (1 atom, 27×27×27 k-mesh, bands at 572 k-points, spin-polarised): 11 s on 4 vCPUs (Intel Xeon).", "Together these used 37 vCPU-minutes."]}}